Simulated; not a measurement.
{"formula": "La2GeO4(CO3)", "space_group": "P-1", "property": "spin–orbit splittings at the band edges", "method": {"name": "r²SCAN with spin–orbit coupling", "program": "dft", "known_error": "In our tests on 11 semiconductors with no atom heavier than tellurium, r²SCAN's split-off energies were typically 5% under the measured ones (in Carrier and Wei, arXiv:cond-mat/0403409), while its gaps are usually too narrow, and its spin splittings have had only one test against measurement (Sakano et al., arXiv:1205.3005)."}, "notes": ["The bands, and so the gap, were made self-consistent with spin–orbit coupling, with no atom moved.", "The crystal has an inversion, which with time reversal keeps every level twofold, so no band's spins are split.", "The remaining notes are on the crystal's structure and ground state.", "The gap in r²SCAN is typically 20 to 30% too narrow, by our tests."], "structure": {"cell": {"a": 6.822, "b": 6.882, "c": 7.107, "alpha": 94.92, "beta": 117.62, "gamma": 90.9}, "sites": [["La", "2i", 0.2105, 0.3665, 0.2922], ["La", "2i", 0.2482, 0.1002, 0.7917], ["Ge", "2i", 0.255, 0.8537, 0.273], ["C", "2i", 0.3225, 0.5961, 0.7697], ["O", "2i", 0.0046, 0.719, 0.0929], ["O", "2i", 0.1589, 0.0323, 0.4018], ["O", "2i", 0.1871, 0.7268, 0.7593], ["O", "2i", 0.2394, 0.4258, 0.665], ["O", "2i", 0.3815, 0.9802, 0.1516], ["O", "2i", 0.4113, 0.6836, 0.4388], ["O", "2i", 0.468, 0.3691, 0.1211]], "relaxed_in": "r²SCAN", "starting_structure": "a guess, made by putting other elements into another crystal's structure, and relaxing or resizing it with learned potentials"}, "values": {"r²SCAN_gap_without_the_coupling_eV": 4.84, "r²SCAN_gap_with_the_coupling_eV": 4.83, "valence_top_at": "Γ", "conduction_bottom_at": "Γ", "valence_spin_splitting_meV": 0, "valence_spin_splitting_coefficient_α_eV_Å": 0, "conduction_spin_splitting_meV": 0, "conduction_spin_splitting_coefficient_α_eV_Å": 0}, "ground_state": {"method": "r²SCAN", "program": "dft", "energy_above_hull_meV_per_atom": 0, "magnetic_order": "none"}, "notes_on_the_results": {"notes": ["Without the coupling, neither edge is a threefold level that lies clear of the other bands, so no split-off energy is given."]}, "run_times": {"this_property": ["r²SCAN+SOC single point with band energies (22 atoms, 36 k-points, with a search for the band edges over many further k-points): 25 s on 16 vCPUs (AMD EPYC)."]}}